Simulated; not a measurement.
{"formula": "TiCoRuSn", "space_group": "F-43m", "property": "relaxed structure and formation energy", "method": {"name": "r²SCAN", "program": "dft", "known_error": "On magnetic metals in our tests, it missed measured formation enthalpies by 0.08 eV per atom and volumes by 2% on average. Its competing phases and elements may have used any of our builds. Put on one zero, their energies agreed within 0.13 meV per atom in nine of ten, but about one magnetic run in fifty ended in another state."}, "notes": ["A learned potential took the relaxation's first steps, and DFT finished it. No distortion of lower symmetry was looked for, except any that an order of spins or orbitals brings, so the crystal may be unstable against one.", "The values with spin–orbit coupling rest on a further run, with no atom moved and the spins started along c. All the others leave it out.", "The hull is built from a list of measured and predicted phases of these elements, in the same method. Most of those were relaxed by a learned potential and then loosely by DFT, which in a few left the potential's cell as it was.", "In our tests the cohesive energies of 22 transition metals missed by 0.4 eV per atom on average, and a compound carries its elements' errors in proportion.", "The states at the Fermi level are averaged over about 0.1 eV.", "Our list of phases has no other structure of this formula, so none was compared.", "r²SCAN puts the magnetic metals Cr, Fe and Co too low in energy beside many of their compounds, so one that has been made can seem unstable, most of all where that element is among its competing phases. In our tests, the formation energies of CoSb, Co₂P, Zr₂Co, HfCo₂, FeGe, FeSi and Cr₃Si lay about 0.1 to 0.2 eV per atom above measured ones, but those of Pt's alloys with Cr or Fe (CrPt₃, FePt, FePt₃ and Fe₃Pt) lay about as far below. r²SCAN puts grey tin, the reference for Sn, about 0.1 eV per atom too far below white tin, the metal (against the real difference in Mehl et al., arXiv:2010.07168). So a metal's formation energy can be about 0.1 eV too high for each Sn atom, as our fit to measured intermetallics also finds, with a wide scatter. That changes its energy above the hull only where elemental Sn is a competing phase.", "r²SCAN can give a metal moments that are too large, or that the real one lacks, and can choose the wrong order."], "structure": {"cell": {"a": 6.187}, "sites": [["Ti", "4a", 0, 0, 0], ["Co", "4c", 0.25, 0.25, 0.25], ["Ru", "4d", 0.75, 0.75, 0.75], ["Sn", "4b", 0.5, 0.5, 0.5]], "relaxed_in": "r²SCAN", "before_relaxation": {"source": "a calculated one from the Open Quantum Materials Database", "space_group": "F-43m", "cell": {"a": 6.201}, "sites": [["Ti", "4a", 0, 0, 0], ["Co", "4c", 0.25, 0.25, 0.25], ["Ru", "4d", 0.75, 0.75, 0.75], ["Sn", "4b", 0.5, 0.5, 0.5]]}}, "values": {"formation_energy_eV_per_atom": -0.444, "energy_above_hull_meV_per_atom": 67, "cohesive_energy_eV_per_atom": 5.19, "band_gap_eV": 0.0, "states_at_fermi_level_per_eV_per_atom": 0.37, "unenhanced_sommerfeld_coefficient_mJ_per_K2_per_mol_of_atoms": 0.87, "density_g_per_cm3": 9.16, "volume_Å3_per_atom": 14.8, "magnetic_order": "antiferromagnetic", "kind_of_order_is_decided_in_this_method": true, "net_moment_μB_per_formula_unit": 0.0, "formation_energy_with_spin_orbit_eV_per_atom": -0.441, "band_gap_with_spin_orbit_eV": 0.0, "states_at_fermi_level_with_spin_orbit_per_eV_per_atom": 0.37, "dimensions_of_bonding": 3, "is_polar": false, "nearest_neighbours_Å": {"Co–Sn": 2.68, "Ti–Ru": 2.68}, "neighbours": {"Ti": "4 Ru at 2.68 Å, 4 Co at 2.68 Å and 6 Sn at 3.09 Å", "Co": "4 Sn at 2.68 Å, 4 Ti at 2.68 Å and 6 Ru at 3.09 Å", "Ru": "4 Ti at 2.68 Å, 4 Sn at 2.68 Å and 6 Co at 3.09 Å", "Sn": "4 Co at 2.68 Å, 4 Ru at 2.68 Å and 6 Ti at 3.09 Å"}, "lowest_mixture_of_other_formulas": [{"formula": "Co2TiSn", "space_group": "Fm-3m", "share_of_atoms": 0.5, "formation_energy_eV_per_atom": -0.373, "structure_is_from": "the Materials Project"}, {"formula": "Ru2TiSn", "space_group": "Fm-3m", "share_of_atoms": 0.5, "formation_energy_eV_per_atom": -0.648, "structure_is_from": "the Materials Project"}], "energy_above_that_mixture_meV_per_atom": 67}, "notes_on_the_results": {"notes": ["The formation energy is relative to ω-Ti (lower in r²SCAN than its usual form), ferromagnetic fcc Co (lower in r²SCAN than its usual form), hcp Ru and grey Sn."]}, "run_times": {"relaxation_and_ground_state": ["The learned potential PET-OMat, first guess at the structure, which DFT may not use (4 atoms): 7 s on 4 vCPUs (AMD EPYC).", "r²SCAN single point, 8 runs: from 6 s (4 atoms, 8×8×8 k-mesh, light settings) to 46 s (8 atoms, 720 k-points, spin-polarised) on 4 vCPUs (AMD EPYC), summing to 2.6 min.", "r²SCAN single point (16 atoms, 392 k-points, spin-polarised): 35 s on 16 vCPUs (AMD EPYC).", "r²SCAN relaxation (4 atoms, 9×9×9 k-mesh, spin-polarised, 4 steps): 13 s on 4 vCPUs (AMD EPYC).", "r²SCAN relaxation, 3 runs (spin-polarised): from 12 s (4 atoms, 15×15×15 k-mesh, 4 steps) to 28 s (16 atoms, 144 k-points, 5 steps) on 16 vCPUs (AMD EPYC), summing to 59 s.", "r²SCAN single point with band energies (8 atoms, 720 k-points, bands at 186 k-points, spin-polarised): 21 s on 16 vCPUs (AMD EPYC).", "r²SCAN single point with density of states (8 atoms, 245 k-points, 1,960-point k-mesh for the density of states, spin-polarised): 19 s on 16 vCPUs (AMD EPYC).", "r²SCAN+SOC single point with density of states (8 atoms, 245 k-points, 1,960-point k-mesh for the density of states): 17 s on 16 vCPUs (AMD EPYC).", "Together these used 52 vCPU-minutes."]}}